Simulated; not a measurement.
{"formula": "CoTa2O6", "space_group": "P4_2/mnm", "property": "the electronic and static permittivities, Born charges and optical vibrations at Γ", "method": {"name": "the dielectric response, starting from the crystal as relaxed in r²SCAN0", "program": "our DFT code", "run_in": "r²SCAN, with HSE06's ε∞", "as_run": ["A magnet's response isn't set up here in r²SCAN0, so the crystal was relaxed again in r²SCAN. Its cell is then 0.9% larger, and its gap on the k-mesh is 1.71 eV."], "in_general": "Perturbation theory gives the electronic permittivity and, except in most magnets, the Born charges. Where it can't take the ground state's functional, another stands in. Harmonic vibrations give the ions' part. Against measurements, r²SCAN's electronic permittivity was typically 5% off (HSE06's 2%), at worst 31% high or 66% low, and the top frequency 3%. Across 120 crystals, r²SCAN's static permittivity was typically 4% off below 20, and 21% above. Our DFT code gives the electrons' response and force constants. A repeat uses VASP. Our own scripts take slopes where runs give only forces or Berry phases, impose symmetry and sum rules, find the modes, and apply Gonze and Lee's formulas."}, "notes": ["A magnet's response isn't set up here in r²SCAN0, so the crystal was relaxed again in r²SCAN. Its cell is then 0.9% larger, and its gap on the k-mesh is 1.71 eV."], "caution": "Some of these results are doubtful; see the notes after them.", "structure": {"cell": {"a": 4.72, "c": 9.134}, "sites": [["Co", "2a", 0, 0, 0], ["Ta", "4e", 0, 0, 0.3311], ["O", "4f", 0.3119, 0.3119, 0], ["O", "8j", 0.2956, 0.2956, 0.3228]], "relaxed_in": "r²SCAN0", "starting_structure": "a measured one from the Crystallography Open Database"}, "values": {"electronic_permittivity": "4.84 (in HSE06, on the structure from r²SCAN)", "static_permittivity": 31.1, "refractive_index": "2.2 (in HSE06, on the structure from r²SCAN)", "birefringence": "0.08 (in HSE06, on the structure from r²SCAN)", "lowest_optical_vibration_at_Γ_in_cm⁻¹": "34 (in r²SCAN)", "highest_vibration_at_Γ_without_the_longitudinal_shift_in_cm⁻¹": "882 (in r²SCAN)", "highest_vibration_at_Γ_with_the_longitudinal_shift_in_cm⁻¹": 882}, "notes_on_the_results": {"notes": ["Our DFT code calculated the vibrations at Γ and the Born charges in r²SCAN, from the forces and the Berry phases with atoms moved, for the relaxed crystal, in its magnetic order and averaged over that order's domains. Perturbation theory here doesn't take that functional with spin, so the electronic permittivity is HSE06's, on the same structure. The field's k-mesh was a little too coarse. So the response is corrected by half of the change that PBEsol+U shows from that mesh to a converged one, since HSE06's electronic permittivity changed by about that share in our tests. Uncorrected, its mean is 4.79. In our tests HSE06's electronic permittivity was 5% below the measured one in MnO, and 7 to 25% below PBEsol+U's in four oxides.", "Electronic permittivity ε∞, with the ions held: 4.72 in the plane of a and b and 5.08 along c, with a mean of 4.84. Well below the gap and above the vibrations, the mean gives a refractive index of 2.200, and the birefringence is 0.080, with the higher index for a field along c.", "Born charges in e, as means over directions: Co +2.29 (principal values +1.89, +2.05 and +2.92), Ta +7.43 (principal values +6.29, +7.99 and +8.01), O1 −2.75 (principal values −3.95, −3.04 and −1.25), O2 −2.91 (principal values −5.26, −2.18 and −1.30).", "Static permittivity, with the ions free and the cell held: 31.0 in the plane of a and b and 31.4 along c, with a mean of 31.1. Of the 26.3 that the ions add to the mean, 13.6 comes from the vibration at 218 cm⁻¹ (kinetic energy 70% O, 17% Ta and 13% Co) and 7.87 from that at 282 cm⁻¹ (77% O and 13% Co). The lowest vibration that adds 0.1 or more is at 129 cm⁻¹ (60% Co and 35% Ta), and adds 0.22. The polar vibrations' mean frequency, weighted by what each adds and taken over inverse squares, is 245 cm⁻¹.", "Optical vibrations at Γ, without the longitudinal shift, run from 34 to 882 cm⁻¹, and number 51. The lowest one's kinetic energy is 99% Ta, and the highest one's 99% O. With the field that a long polar wave brings, the polar vibrations reach 869 cm⁻¹ at most, so the highest frequency is still the 882 of one that isn't polar.", "For comparison, the crystal was relaxed again and calculated wholly in PBEsol, with a U of 3.32 eV on Co. Its volume there is 0.1% smaller. That gives a mean electronic permittivity of 5.88 and a static one of 32.2, with the lowest vibration at 36 cm⁻¹."], "on_the_method": {"caveats": ["Our DFT code calculated the vibrations at Γ and the Born charges in r²SCAN, from the forces and the Berry phases with atoms moved, for the relaxed crystal, in its magnetic order and averaged over that order's domains. Perturbation theory here doesn't take that functional with spin, so the electronic permittivity is HSE06's, on the same structure. The field's k-mesh was a little too coarse. So the response is corrected by half of the change that PBEsol+U shows from that mesh to a converged one, since HSE06's electronic permittivity changed by about that share in our tests. Uncorrected, its mean is 4.79. In our tests HSE06's electronic permittivity was 5% below the measured one in MnO, and 7 to 25% below PBEsol+U's in four oxides."]}}, "run_times": {"this_calculation": ["Our DFT code, r²SCAN single point (36 atoms, 24 k-points, spin-polarised): 27 s on 4 vCPUs (AMD EPYC).", "Our DFT code, r²SCAN single point (36 atoms, 90 k-points, spin-polarised): 31 s on 16 vCPUs (AMD EPYC).", "Our DFT code, r²SCAN relaxation (36 atoms, 24 k-points, spin-polarised, 6 steps): 27 s on 16 vCPUs (Intel Xeon).", "Our DFT code, r²SCAN single point with band energies, 3 runs (36 atoms, 90 k-points, spin-polarised): from 43 s (bands at 18 k-points) to 70 s (bands at 55 k-points) on 16 vCPUs, summing to 2.6 min.", "Our DFT code, r²SCAN finite-difference Γ-point phonons with their ground state (36 atoms, 32 k-points, spin-polarised): 50 min on 16 vCPUs (AMD EPYC).", "Our DFT code, r²SCAN single point with Berry-phase polarisation, 31 runs (36 atoms, 72 k-points, spin-polarised): 2.6 to 10 min each on 16 vCPUs, summing to 2.7 h.", "Our DFT code, HSE06 single point (36 atoms, 12 k-points, spin-polarised): 65 s on 16 vCPUs (AMD EPYC).", "Our DFT code, HSE06 DFPT permittivity and Born charges with their ground state (36 atoms, 12 k-points, spin-polarised): 74 min on 32 vCPUs (Intel Xeon).", "Our DFT code, PBEsol+U single point, 2 runs (36 atoms, 24 k-points, spin-polarised): 20 to 29 s each on 4 vCPUs (AMD EPYC).", "Our DFT code, PBEsol+U single point, 2 runs (36 atoms, 90 k-points, spin-polarised): 41 to 46 s each on 16 vCPUs.", "Our DFT code, PBEsol+U search for the lowest filling of the orbitals (36 atoms, 12 k-points, spin-polarised, light settings): 2.3 min on 4 vCPUs (AMD EPYC).", "Our DFT code, PBEsol+U single point with band energies, 6 runs (36 atoms, 90 k-points, spin-polarised): from 25 s (bands at 19 k-points) to 1.8 min (bands at 55 k-points) on 16 vCPUs, summing to 6.8 min.", "Our DFT code, PBEsol+U DFPT permittivity and Born charges with their ground state, 2 runs (36 atoms, spin-polarised): 2.7 min (12 k-points) and 14 min (32 k-points, 32-point k-mesh for the field's response in a reduced basis) on 16 vCPUs.", "Our DFT code, PBEsol+U relaxation (36 atoms, 24 k-points, spin-polarised, 5 steps): 21 s on 16 vCPUs (AMD EPYC).", "Our DFT code, PBEsol+U DFPT Γ-point phonons, permittivity and Born charges with their ground state (36 atoms, 32 k-points, 32-point k-mesh for the field's response in a reduced basis, spin-polarised): 1.8 h on 16 vCPUs (Intel Xeon).", "Together these used 133 vCPU-hours."]}}